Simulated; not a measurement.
{"formula": "TlCl", "space_group": "Pm-3m", "property": "band gap under pressure", "method": {"name": "r²SCAN+rVV10, from cells of slightly less and more volume with the shape and atoms relaxed, at 0 K", "program": "dft", "known_error": "In our tests of r²SCAN on nine mostly stiff crystals without moments, the gap's dE/d ln V was on average 1.0 eV from the measured one and its dE/dP 7 meV per GPa, though a soft crystal's error per GPa can be many times that."}, "notes": ["The slopes leave out spin–orbit coupling, which can change them.", "The remaining notes are on the crystal's structure and ground state.", "Without spin–orbit coupling, the gap in r²SCAN+rVV10 of a halide of Tl or Pb is typically about 10% too narrow.", "With spin–orbit coupling a gap in r²SCAN+rVV10 is usually too narrow, so it needn't be nearer the real one than the gap without."], "values": {"gap_slope_with_pressure_meV_per_GPa": -81.6, "gap_slope_with_log_volume_eV": 2.6, "least_direct_gap_slope_with_log_volume_eV": 2.6, "hydrostatic_bulk_modulus_GPa": 31.9}, "measured": ["Measured: bulk modulus 23.8 GPa.", "Measured: bulk modulus 23.6 GPa.", "Measured: bulk modulus 24 GPa (adiabatic)."], "structure": {"cell": {"a": 3.794}, "sites": [["Tl", "1a", 0, 0, 0], ["Cl", "1b", 0.5, 0.5, 0.5]], "relaxed_in": "r²SCAN+rVV10", "starting_structure": "a measured one from the Crystallography Open Database"}, "ground_state": {"method": "r²SCAN+rVV10", "program": "dft", "energy_above_hull_meV_per_atom": 0, "band_gap_eV": 2.36, "band_gap_with_spin_orbit_eV": 1.76, "magnetic_order": "none"}, "notes_on_the_results": {"notes": ["With 2% less and more volume (steps of 0.02 in ln V), and the shape and atoms relaxed, the pressure changes by +0.67 and −0.61 GPa, which is a bulk modulus of 31.9 GPa.", "The r²SCAN+rVV10 gap changes by −53 meV when squeezed and by +51 meV when stretched, so dE/d ln V is 2.60 eV and dE/dP is −81.6 meV per GPa.", "The gap stays direct, so the least direct gap has nearly the same slope."]}, "run_times": {"this_property": ["r²SCAN+rVV10 relaxation in a fixed cell, 3 runs (2 atoms, 686 k-points, 1 step): 5 to 6 s each on 4 vCPUs (AMD EPYC), summing to 16 s.", "r²SCAN+rVV10 single point with band energies, 3 runs (2 atoms, 256 k-points): from 4 s to 5 s (both of those: bands at 38 k-points) on 4 vCPUs (AMD EPYC), summing to 13 s.", "Together these used 1.9 vCPU-minutes."]}}